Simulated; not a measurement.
{"formula": "Cu2GeO4", "space_group": "I4_1/amd", "property": "electric field gradients and quadrupole couplings", "method": {"name": "r²SCAN", "program": "dft", "known_error": "In our tests on 74 crystals, none a known magnet or with a U, 83 quadrupole couplings lay typically 10% from the measured ones, but small ones can be far off, and in four salts with nearly degenerate d orbitals Fe's Mössbauer splittings were mostly 1.6 to 3 times too large."}, "notes": ["The gradients are for atoms at rest. Vzz is the tensor's principal value of largest size. A coupling is the size of eQVzz/h, for the isotope's tabulated quadrupole moment Q (Stone, IAEA, INDC(NDS)-0833, 2021).", "The remaining notes are on the crystal's structure and ground state.", "r²SCAN can choose the wrong magnetic order, or give one to a crystal that really has none."], "caution": "The crystal's structure or ground state is in some doubt; see the notes after the results.", "structure": {"origin_choice": 2, "cell": {"a": 5.556, "c": 9.809}, "sites": [["Cu", "8c", 0, 0, 0], ["Ge", "4b", 0, 0.25, 0.375], ["O", "16h", 0, 0.0094, 0.73]], "relaxed_in": "r²SCAN", "starting_structure": "a calculated one from the Materials Project"}, "values": {"sites": {"Cu": {"Vzz_1e21_V_per_m2": -10.1, "asymmetry": 0.1, "Vzz_axis": "at 89° to its shortest bond (to O)", "isotope": "63Cu", "quadrupole_coupling_size_MHz": 53.7, "highest_NQR_line_MHz": 26.9}, "Ge": {"Vzz_1e21_V_per_m2": 0.53, "asymmetry": 0.01, "isotope": "73Ge", "quadrupole_coupling_size_MHz": 2.5, "highest_NQR_line_MHz": 0.417}, "O": {"Vzz_1e21_V_per_m2": 10.5, "asymmetry": 0.68, "isotope": "17O", "quadrupole_coupling_size_MHz": 6.5, "highest_NQR_line_MHz": 1.81}}}, "ground_state": {"method": "r²SCAN", "program": "dft", "energy_above_hull_meV_per_atom": 42, "magnetic_order": "antiferromagnetic"}, "notes_on_the_results": {"notes": ["By Löwdin's projections, Cu's d orbitals hold 9.28 electrons, and dxy + dx²−y² − (dxz + dyz)/2 − dz² is −0.60, with z along the axis of Vzz. These counts move charge from anions to cations, so they compare only between sites with like neighbours, and to about 0.03 electron. A positive imbalance makes Vzz more positive, but uneven p orbitals, which aren't counted, often outweigh it.", "The gradients are those of the magnetic state, whose order, uneven filling of the orbitals or slight distortion can give a site a gradient or an asymmetry that the structure's symmetry forbids. Where it makes a site's atoms differ, the largest is given. Vzz runs from +0.43 to +0.53 at Ge. An NQR line leaves out the hyperfine field of that order, which would split it.", "The remaining notes are on the crystal's structure and ground state.", "Without a U, the gap in r²SCAN of a compound with moments on an open d shell can be several times too narrow."]}, "run_times": {"this_property": ["r²SCAN single point with electric field gradients (28 atoms, 128 k-points, spin-polarised): 17 s on 16 vCPUs (AMD EPYC).", "r²SCAN single point (28 atoms, 128 k-points, spin-polarised): 54 s on 16 vCPUs (AMD EPYC).", "Together these used 19 vCPU-minutes."]}}